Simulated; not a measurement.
{"formula": "MgCrV(PO4)2F2", "space_group": "P1", "property": "Bader charges", "method": {"name": "r²SCAN+U (U = 1 eV on Cr and 1 eV on V), with Bader's analysis of the density", "program": "our DFT code", "known_error": "In our tests on over 100 crystals, our DFT code's and VASP's mean charges of an element differed by 0.01 e in the median, and by about 0.3 e at most, in perchlorates, where our DFT code's match a calculation with all the electrons."}, "notes": ["Sites are numbered by element in the order of the structure's list, and are given only where an element's atoms differ by 0.05 e or more.", "A Bader charge is not an oxidation state: in a salt it's usually smaller, and in an alloy it also counts how the atoms share the space.", "Our own script averages the atoms' charges, and gives any maximum of the density on a bond between two like atoms of a non-metal or metalloid to those atoms.", "The remaining notes are on the crystal's structure and ground state.", "In our tests on oxides, the gap in r²SCAN with a U missed measured ones by 0.5 eV on average, and was about as often too wide as too narrow.", "r²SCAN+U can choose the wrong magnetic order, or give one to a crystal that really has none."], "caution": "The crystal's structure or ground state is in some doubt; see the notes after the results.", "values": {"mean_charges_e": {"Mg": 1.78, "Cr": 2.03, "V": 2.06, "P": 3.89, "O": -1.52, "F": -0.76}, "charges_of_unlike_sites_e": {"O1": -1.51, "O2": -1.52, "O3": -1.56, "O4": -1.5, "O5": -1.55, "O6": -1.46, "O7": -1.55, "O8": -1.47, "F1": -0.8, "F2": -0.71}, "mean_basin_volumes_Å3": {"Mg": 5.1, "Cr": 7.6, "V": 7.9, "P": 2.8, "O": 15.2, "F": 13.1}}, "structure": {"cell": {"a": 5.166, "b": 5.325, "c": 7.233, "alpha": 107.34, "beta": 108.83, "gamma": 97.82}, "sites": [["Mg", "1a", 0, 0, 0], ["Cr", "1a", 0.2669, 0.6081, 0.6738], ["V", "1a", 0.2713, 0.6195, 0.1935], ["P", "1a", 0.5801, 0.2586, 0.9411], ["P", "1a", 0.9351, 0.9739, 0.422], ["O", "1a", 0.0242, 0.8369, 0.5816], ["O", "1a", 0.1062, 0.9259, 0.2744], ["O", "1a", 0.3585, 0.2667, 0.0442], ["O", "1a", 0.5359, 0.4222, 0.8007], ["O", "1a", 0.5786, 0.9569, 0.8346], ["O", "1a", 0.6272, 0.8459, 0.2657], ["O", "1a", 0.8893, 0.3612, 0.1059], ["O", "1a", 0.9704, 0.2751, 0.5273], ["F", "1a", 0.141, 0.6836, 0.9134], ["F", "1a", 0.3952, 0.548, 0.4525]], "relaxed_in": "r²SCAN+U (U = 1 eV on Cr and 1 eV on V)", "starting_structure": "a calculated one from the Materials Project"}, "ground_state": {"method": "r²SCAN+U", "program": "our DFT code", "energy_above_hull_meV_per_atom": 42, "magnetic_order": "ferromagnetic", "kind_of_order_is_decided_in_this_method": false}, "notes_on_the_results": {"notes": ["The remaining notes are on the crystal's structure and ground state.", "The magnetic order is undecided, since the lowest states are too close to rank with confidence.", "The gap depends on the order: in r²SCAN+U and on the same k-points, another state, with opposed spins and no net moment, has a gap that is 0.06 eV wider."]}, "run_times": {"this_property": ["Our DFT code, r²SCAN+U single point with Bader charges (15 atoms, 270 k-points, spin-polarised): 2.1 min on 16 vCPUs (AMD EPYC)."]}}